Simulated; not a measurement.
{"case": "W in place of Ni at the interface of NiSi₂(110) on Si(110)", "method": "The results below are calculated by density functional theory, and not measured. Each follows the name of its functional. The learned potential PET-MAD relaxed 111 starting structures. From its lowest, r²SCAN in our DFT code (PAW, 500 eV, Gaussian smearing of 0.1 eV) relaxed 12 to 0.02 eV/Å on a shifted 3×3 k-mesh, and gave the listed sites' values on 6×5. The slab has a dipole correction. Its two ends are held, at the distance that PET-MAD's relaxation or else the clean cell gave, unless r²SCAN's stress across it was over 0.3 GPa and so reset that. HSE06, also in our DFT code, ran on the whole cell at r²SCAN's structures. Its value is its difference from r²SCAN on 4×3, added to r²SCAN's. Taking that on 3×3 instead moves the energies and shifts that are given by up to 0.02 eV. For 4 of HSE06's sites our DFT code warned that a state with a gap or unpaired electrons might lie lower, which wasn't pursued. Band edges are the bulk crystal's in the same functional, placed in the cell by the potential at its atoms. For the lower density, only each region's lowest site, and any undistorted rival of a distorted one, were relaxed again by r²SCAN in a wider cell, with spin where they had it and values on 3×3. The meshes leave a change of under about 0.03 eV between the densities unresolved. A site has spin only where a moment is given. Nothing has spin–orbit coupling.", "check_against_measurements": "This method failed its check against measurements: r²SCAN missed 14 segregation and partition energies at silicides and germanides by 0.46 eV (root mean square), against 0.28 eV for guessing zero, though nearly all of those rest on one study each and about half weren't at equilibrium. Its shifts at the lowest site missed 22 measured changes in the effective barrier, mostly at unknown densities of dopant, by 0.26 eV, against 0.29 eV for guessing no change, and had the right sign for only 11 of the 15 that were 0.1 eV or more. No measurement tested the segregation energy from the semiconductor's interior, which site is lowest, the barriers themselves, or any value in HSE06 or at the lower density.", "numerical_checks": "In 24 cases at contacts, r²SCAN single points in VASP came within 0.08 eV of our DFT code's for one segregation energy each and any shift, and a finer k-mesh moved those by up to 0.04 eV. A longer search found no lower site for that energy but for a form of Se in Si that only a dense sheet can take. A slab thinner by a fifth moved four dopants' energies at one contact by up to 0.07 eV from the semiconductor's interior and 0.13 eV from the metal's.", "limits": "This is one ordered interface at 0 K, with one dopant atom in each cell. It has no steps, dislocations, vacancies, clusters or second phases, which can dominate a real sample, and nothing tests whether so much of the dopant would dissolve.", "interface": "Calculated figures here are r²SCAN's, unless another method is named. NiSi₂ (fluorite type, space group Fm-3m, with a = 5.39 Å before straining) is laid with its (110) face on Si(110), and its [0 0 1] direction along the semiconductor's [0 0 1]. The semiconductor has r²SCAN's own lattice, and the contact is strained to fit it, by +1.1% both along that direction and across it. That leaves it under a mean tension of 2.0 GPa, which a relaxed film lacks. That stress lowers a dopant's energy inside the contact by about 0.06 eV for each 5 Å³ that it adds, and does the opposite for one that shrinks the crystal. The Si ends in a plane of 6 Si. The next plane has 6 Si and 3 Ni, and the one over it 6 Si and 3 Ni. The bonds from the semiconductor to the contact, up to 1.2 times the sum of the covalent radii, are 6 Si–Si of 2.37 to 2.61 Å and 3 Si–Ni of 2.37 Å. The slab has 29 Å of the semiconductor under 15 Å of the contact. The contact's far face is held on the strained crystal's sites, and is bare. Hydrogen closes every bond of the semiconductor's far face. The learned potential PET-MAD searched over where each crystal ends and how the two lie, with single atoms of Ni and Si added or removed, and r²SCAN relaxed 10 of its lowest structures. The lowest of those was taken. Short anneals with that potential then found no lower arrangement of the same atoms. The search may have missed a lower structure, and kept only abrupt ones, so any mixing or further reaction of the two crystals is left out. The structure wasn't compared with a measured one.", "definitions": "The segregation energy is that of the cell with W on the lowest site found at the interface, less that with it on the lowest found in one side's interior, both in place of Ni. It is negative where the dopant prefers the interface, which reaches from about 3.9 Å under the boundary to 3.8 Å over it. The boundary is the height at which Si, below, meets NiSi₂. The energies in sites count from that lowest site at the interface. Every cell is neutral and has one dopant, so in an interior too the dopants form a sheet. Its carriers can pass to the other side, 1 to 2 nm away, so that reference isn't a bulk crystal's at a set Fermi level. The shift is the doped cell's barrier for electrons less the clean cell's, from the electrostatic potential at the deep atoms of each side, so that it includes any band bending in the first 1 to 2 nm. The barrier for holes changes by as much the other way. A barrier lies between the Fermi level and a band edge of bulk Si, and is negative where the Fermi level is in that band. W was also tried in place of Si or as an interstitial, with DFT only where the potential put that near the lowest. Sites that replace different atoms are compared at the chemical potentials that the crystals Si and NiSi₂ set.", "warnings": ["Some of these results are doubtful; see the notes after them."], "dopant_density_in_1e14_per_cm2": 1.59, "segregation_energy_eV": {"from the interior of NiSi₂": {"r2SCAN": 0.24, "HSE06": 0.32}}, "electron_barrier_shift_eV": {"r2SCAN": 0.0, "HSE06": -0.02}, "lowest_site_at_the_interface": {"relaxed_in": "r2SCAN", "place": "the second atomic layer of NiSi₂", "sort": "in place of Ni", "height_over_the_boundary_A": 2.8, "neighbours": "8 Si at 2.41 to 2.48 Å", "replaces_atom": 94}, "barriers_eV": {"r2SCAN": {"clean": {"for electrons": 0.33, "for holes": 0.45}, "doped": {"for electrons": 0.33, "for holes": 0.45}}, "HSE06": {"clean": {"for electrons": 0.46, "for holes": 0.69}, "doped": {"for electrons": 0.44, "for holes": 0.71}}}, "at_a_lower_density_in_r2SCAN": {"dopant_density_in_1e14_per_cm2": 0.8, "segregation_energy_eV": {"from the interior of NiSi₂": 0.37}, "electron_barrier_shift_eV": 0.05, "neighbours_at_the_interface": "8 Si at 2.41 to 2.49 Å"}, "over_all_sorts_of_site_in_r2SCAN": {"lowest_sort": {"at the interface": "as an interstitial", "inside Si": "as an interstitial", "inside NiSi₂": "in place of Ni"}, "segregation_energy_eV": {"from the interior of Si": -2.48, "from the interior of NiSi₂": -0.12}, "electron_barrier_shift_eV": -0.12}, "sites": [{"relaxed_in": "r2SCAN", "place": "the interior of Si", "sort": "as an interstitial", "height_over_the_boundary_A": -14.5, "neighbours": "10 Si at 2.44 to 2.75 Å", "counts_as_the_interface": false, "energy_eV": {"r2SCAN": 2.12}, "raises_the_upper_ends_levels_against_the_lowers_by_eV": {"r2SCAN": 0.1}}, {"relaxed_in": "r2SCAN", "place": "the first atomic layer of NiSi₂", "sort": "in place of Si", "height_over_the_boundary_A": 0.8, "neighbours": "7 Si at 2.34 to 2.76 Å and 3 Ni at 2.48 to 2.52 Å", "replaces_atom": 93, "counts_as_the_interface": true, "energy_eV": {"r2SCAN": -0.35}, "electron_barrier_shift_eV": {"r2SCAN": -0.11}}, {"relaxed_in": "r2SCAN", "place": "the first atomic layer of NiSi₂", "sort": "in place of Ni", "height_over_the_boundary_A": 0.8, "neighbours": "7 Si at 2.40 to 2.50 Å", "replaces_atom": 92, "counts_as_the_interface": true, "energy_eV": {"r2SCAN": 0.1, "HSE06": 0.24}, "electron_barrier_shift_eV": {"r2SCAN": 0.11, "HSE06": 0.12}}, {"relaxed_in": "r2SCAN", "place": "the interface", "sort": "as an interstitial", "height_over_the_boundary_A": 0.9, "neighbours": "9 Si at 2.50 to 2.77 Å and 4 Ni at 2.74 to 2.82 Å", "counts_as_the_interface": true, "energy_eV": {"r2SCAN": -0.36, "HSE06": -0.32}, "electron_barrier_shift_eV": {"r2SCAN": -0.12, "HSE06": -0.13}}, {"relaxed_in": "r2SCAN", "place": "the second atomic layer of NiSi₂", "sort": "in place of Ni", "height_over_the_boundary_A": 2.8, "neighbours": "8 Si at 2.41 to 2.48 Å", "replaces_atom": 94, "counts_as_the_interface": true, "energy_eV": {"r2SCAN": 0.0, "HSE06": 0.0}, "electron_barrier_shift_eV": {"r2SCAN": 0.0, "HSE06": -0.02}}, {"relaxed_in": "r2SCAN", "place": "the interior of NiSi₂", "sort": "in place of Ni", "height_over_the_boundary_A": 8.5, "neighbours": "8 Si at 2.44 to 2.46 Å", "replaces_atom": 133, "counts_as_the_interface": false, "energy_eV": {"r2SCAN": -0.24, "HSE06": -0.32}}], "change_in_an_electrons_potential_energy": {"about": "In r²SCAN, with the dopant on that lowest site: the median over the other atoms in slices of 4 Å, against the deep atoms of Si.", "height_over_the_boundary_A": [-29, -25, -21, -17, -14, -10, -6, -2, 2, 6, 9, 13, 16], "eV": [0.0, 0.0, 0.0, 0.0, 0.0, 0.0, 0.0, 0.03, 0.18, 0.1, -0.01, 0.01, 0.01]}, "structures": {"about": "Cartesian positions in Å, both relaxed in r²SCAN. The doped one has the lowest site at the interface, and began from PET-MAD's relaxed structure. Atoms count from 1.", "cell": [[3.8496, 5.4442, 0.0], [-7.6993, 5.4442, 0.0], [0.0, 0.0, 60.1069]], "boundary_z": 37.58, "held_atoms": [1, 2, 3, 4, 13, 14, 15, 16, 25, 26, 27, 28, 37, 38, 39, 40, 41, 42, 142, 143, 144, 145, 146, 147, 160, 161, 162, 163, 164, 165, 178, 179, 180, 181, 182, 183], "clean": ["Si -1.930 8.170 7.656", "Si -3.856 4.066 7.655", "Si -3.855 5.438 9.564", "Si -1.930 6.798 9.565", "Si -1.926 8.160 11.488", "Si -3.850 4.078 11.488", "Si -3.847 5.438 13.412", "Si -1.922 6.801 13.412", "Si -1.918 8.161 15.338", "Si -3.843 4.079 15.338", "Si -3.839 5.440 17.263", "Si -1.914 6.802 17.264", "Si 1.919 2.726 7.656", "Si -3.855 9.510 7.656", "Si 3.844 5.438 9.565", "Si -5.780 6.798 9.564", "Si 1.924 2.716 11.488", "Si -3.850 9.522 11.488", "Si 3.852 5.438 13.412", "Si -5.771 6.801 13.412", "Si 1.932 2.717 15.338", "Si -3.843 9.523 15.338", "Si 3.860 5.440 17.263", "Si -5.764 6.802 17.264", "Si -1.930 2.726 7.655", "Si -0.006 4.066 7.656", "Si -0.006 5.438 9.565", "Si 1.919 6.797 9.564", "Si -1.926 2.715 11.487", "Si -0.001 4.077 11.488", "Si 0.003 5.438 13.412", "Si 1.928 6.801 13.412", "Si -1.918 2.717 15.337", "Si 0.007 4.079 15.338", "Si 0.011 5.440 17.263", "Si 1.936 6.802 17.263", "H -1.930 7.302 6.440", "H -3.857 4.933 6.439", "H -5.780 7.303 6.439", "H -3.855 10.377 6.439", "H -1.929 1.858 6.439", "H -0.006 4.934 6.439", "Si -1.910 8.162 19.189", "Si -3.835 4.080 19.189", "Si -3.831 5.441 21.114", "Si -1.906 6.803 21.115", "Si -1.902 8.164 23.040", "Si -3.827 4.082 23.039", "Si -3.823 5.442 24.963", "Si -1.898 6.805 24.966", "Si -1.895 8.165 26.892", "Si -3.819 4.083 26.888", "Si -3.815 5.444 28.812", "Si -1.890 6.806 28.819", "Si -1.886 8.167 30.746", "Si -3.811 4.084 30.735", "Si 1.939 2.718 19.189", "Si -3.835 9.525 19.189", "Si 3.868 5.441 21.114", "Si -5.756 6.803 21.115", "Si 1.947 2.720 23.040", "Si -3.827 9.526 23.039", "Si 3.876 5.442 24.964", "Si -5.748 6.805 24.966", "Si 1.955 2.721 26.892", "Si -3.819 9.527 26.888", "Si 3.884 5.444 28.812", "Si -5.740 6.806 28.819", "Si 1.963 2.723 30.746", "Si -3.811 9.528 30.735", "Si -1.910 2.718 19.189", "Si 0.015 4.080 19.189", "Si 0.019 5.441 21.114", "Si 1.944 6.803 21.115", "Si -1.902 2.720 23.040", "Si 0.023 4.082 23.039", "Si 0.026 5.442 24.964", "Si 1.951 6.805 24.966", "Si -1.895 2.721 26.892", "Si 0.030 4.083 26.888", "Si 0.034 5.444 28.812", "Si 1.959 6.806 28.819", "Si -1.886 2.723 30.746", "Si 0.039 4.084 30.735", "Si -3.807 5.452 32.651", "Si -1.882 6.806 32.673", "Si -1.878 8.170 34.596", "Si -3.802 4.075 34.555", "Si -3.806 5.462 36.470", "Si -1.880 6.888 36.571", "Si -3.816 4.119 38.434", "Ni -1.894 8.180 38.553", "Si -3.820 6.965 38.587", "Ni -3.821 5.501 40.384", "Si -5.748 4.171 40.319", "Si -5.744 6.857 40.415", "Ni -1.900 8.260 42.276", "Si -3.824 6.905 42.245", "Si -3.822 9.593 42.256", "Si 3.893 5.452 32.651", "Si -5.732 6.806 32.673", "Si 1.972 2.726 34.596", "Si -3.802 9.519 34.555", "Si 0.044 0.018 36.470", "Si -5.730 6.888 36.571", "Si -3.816 9.563 38.434", "Ni 1.956 2.736 38.553", "Si 0.030 1.521 38.587", "Ni 0.028 0.057 40.383", "Si 1.951 4.171 40.319", "Si -1.894 1.413 40.415", "Ni 1.950 2.816 42.276", "Si 0.026 1.461 42.245", "Si 0.027 4.149 42.256", "Si 0.043 5.452 32.651", "Si 1.968 6.806 32.673", "Si -1.878 2.726 34.596", "Si 0.047 4.075 34.555", "Si 0.044 5.462 36.470", "Si -1.880 1.443 36.571", "Si 0.034 4.119 38.434", "Ni -1.894 2.736 38.553", "Si 0.030 6.965 38.587", "Ni 0.028 5.501 40.384", "Si -1.898 4.171 40.319", "Si -1.894 6.857 40.415", "Ni -1.900 2.816 42.276", "Si 0.026 6.905 42.245", "Si -3.822 4.149 42.256", "Ni 0.026 5.546 44.134", "Si -1.899 4.193 44.146", "Si -1.896 6.887 44.160", "Ni -1.894 2.823 46.050", "Si 0.030 6.910 46.032", "Si -3.815 4.171 46.030", "Ni 0.039 5.539 47.912", "Si -1.888 4.186 47.941", "Si -1.884 6.889 47.935", "Ni -1.880 2.807 49.835", "Si 0.043 6.892 49.826", "Si -3.804 4.172 49.820", "Ni 0.048 5.527 51.719", "Si -1.877 4.179 51.719", "Si -1.877 6.875 51.719", "Ni -1.876 2.805 53.607", "Si 0.049 6.901 53.607", "Si -3.801 4.153 53.607", "Ni 0.026 0.102 44.134", "Si 1.950 4.193 44.146", "Si -1.896 1.443 44.160", "Ni 1.956 2.823 46.050", "Si 0.030 1.466 46.032", "Si 0.034 4.171 46.030", "Ni 0.039 0.095 47.912", "Si 1.962 4.186 47.941", "Si -1.884 1.445 47.935", "Ni 1.969 2.807 49.835", "Si 0.043 1.447 49.826", "Si 0.045 4.173 49.820", "Ni 0.048 0.083 51.719", "Si 1.972 4.179 51.719", "Si -1.877 1.431 51.719", "Ni 1.974 2.805 53.607", "Si 0.049 1.457 53.607", "Si 0.049 4.153 53.607", "Ni -3.823 5.546 44.134", "Si -5.749 4.193 44.146", "Si -5.745 6.887 44.160", "Ni -1.894 8.267 46.050", "Si -3.820 6.910 46.032", "Si -3.815 9.616 46.030", "Ni -3.811 5.539 47.912", "Si -5.737 4.186 47.941", "Si -5.733 6.889 47.935", "Ni -1.880 8.252 49.835", "Si -3.806 6.892 49.826", "Si -3.804 9.617 49.820", "Ni -3.802 5.527 51.719", "Si -5.727 4.179 51.719", "Si -5.727 6.875 51.719", "Ni -1.876 8.249 53.607", "Si -3.801 6.901 53.607", "Si -3.801 9.598 53.607"], "doped": ["Si -1.930 8.170 7.533", "Si -3.856 4.066 7.533", "Si -3.855 5.438 9.441", "Si -1.930 6.798 9.442", "Si -1.930 8.155 11.367", "Si -3.855 4.072 11.364", "Si -3.856 5.427 13.291", "Si -1.931 6.789 13.290", "Si -1.931 8.144 15.217", "Si -3.855 4.062 15.215", "Si -3.856 5.418 17.142", "Si -1.931 6.780 17.142", "Si 1.919 2.726 7.533", "Si -3.855 9.510 7.533", "Si 3.844 5.438 9.442", "Si -5.780 6.798 9.442", "Si 1.919 2.711 11.367", "Si -3.855 9.516 11.365", "Si 3.844 5.427 13.292", "Si -5.780 6.789 13.290", "Si 1.919 2.700 15.218", "Si -3.855 9.507 15.216", "Si 3.843 5.417 17.144", "Si -5.780 6.780 17.143", "Si -1.930 2.726 7.533", "Si -0.006 4.066 7.533", "Si -0.006 5.438 9.442", "Si 1.919 6.797 9.441", "Si -1.931 2.710 11.367", "Si -0.006 4.072 11.365", "Si -0.006 5.427 13.292", "Si 1.919 6.789 13.290", "Si -1.931 2.700 15.218", "Si -0.006 4.062 15.216", "Si -0.006 5.417 17.144", "Si 1.919 6.780 17.143", "H -1.930 7.302 6.317", "H -3.857 4.933 6.316", "H -5.780 7.303 6.316", "H -3.855 10.377 6.317", "H -1.929 1.858 6.316", "H -0.006 4.934 6.317", "Si -1.931 8.135 19.070", "Si -3.856 4.053 19.066", "Si -3.856 5.408 20.993", "Si -1.931 6.770 20.994", "Si -1.931 8.125 22.922", "Si -3.856 4.043 22.916", "Si -3.856 5.398 24.842", "Si -1.931 6.760 24.847", "Si -1.931 8.115 26.775", "Si -3.856 4.032 26.762", "Si -3.856 5.389 28.684", "Si -1.931 6.750 28.699", "Si -1.928 8.103 30.630", "Si -3.856 4.021 30.597", "Si 1.919 2.691 19.072", "Si -3.856 9.497 19.069", "Si 3.843 5.408 20.998", "Si -5.780 6.770 20.997", "Si 1.919 2.681 22.926", "Si -3.855 9.487 22.923", "Si 3.844 5.398 24.851", "Si -5.780 6.761 24.852", "Si 1.919 2.672 26.782", "Si -3.855 9.478 26.777", "Si 3.846 5.389 28.706", "Si -5.779 6.753 28.710", "Si 1.921 2.666 30.644", "Si -3.851 9.469 30.632", "Si -1.931 2.691 19.071", "Si -0.006 4.053 19.069", "Si -0.006 5.408 20.997", "Si 1.919 6.770 20.996", "Si -1.931 2.681 22.925", "Si -0.006 4.043 22.922", "Si -0.006 5.398 24.851", "Si 1.919 6.760 24.850", "Si -1.930 2.671 26.780", "Si -0.006 4.034 26.776", "Si -0.005 5.390 28.705", "Si 1.921 6.751 28.707", "Si -1.929 2.664 30.636", "Si -0.003 4.025 30.630", "Si -3.858 5.385 32.506", "Si -1.930 6.733 32.556", "Si -1.940 8.091 34.481", "Si -3.863 3.997 34.393", "Si -3.849 5.302 36.330", "Si -1.948 6.802 36.460", "Si -3.773 4.044 38.305", "Ni -1.904 8.134 38.395", "Si -3.898 7.055 38.386", "W -3.785 5.555 40.267", "Si -5.773 4.093 40.260", "Si -5.789 6.964 40.374", "Ni -1.870 8.287 42.337", "Si -3.824 6.953 42.297", "Si -3.786 9.604 42.224", "Si 3.846 5.394 32.552", "Si -5.776 6.749 32.576", "Si 1.937 2.656 34.521", "Si -3.841 9.461 34.463", "Si 0.004 -0.062 36.391", "Si -5.759 6.814 36.513", "Si -3.805 9.572 38.399", "Ni 1.902 2.821 38.418", "Si 0.073 1.517 38.562", "Ni 0.017 0.051 40.335", "Si 1.956 4.177 40.258", "Si -1.878 1.419 40.371", "Ni 1.925 2.906 42.268", "Si 0.071 1.445 42.215", "Si 0.004 4.196 42.227", "Si 0.001 5.381 32.556", "Si 1.920 6.746 32.567", "Si -1.928 2.656 34.499", "Si 0.002 4.004 34.472", "Si -0.007 5.408 36.378", "Si -1.912 1.363 36.477", "Si -0.025 4.140 38.375", "Ni -1.861 2.631 38.442", "Si 0.030 6.951 38.528", "Ni 0.083 5.518 40.330", "Si -1.804 4.089 40.255", "Si -1.803 6.971 40.407", "Ni -1.849 2.763 42.274", "Si 0.036 6.923 42.212", "Si -3.789 4.167 42.299", "Ni 0.021 5.576 44.128", "Si -1.895 4.199 44.116", "Si -1.902 6.908 44.171", "Ni -1.882 2.833 46.034", "Si 0.036 6.927 46.022", "Si -3.806 4.180 46.061", "Ni 0.046 5.544 47.899", "Si -1.881 4.192 47.936", "Si -1.879 6.896 47.940", "Ni -1.878 2.809 49.830", "Si 0.048 6.894 49.822", "Si -3.802 4.174 49.828", "Ni 0.048 5.527 51.719", "Si -1.877 4.179 51.719", "Si -1.877 6.875 51.719", "Ni -1.876 2.805 53.607", "Si 0.049 6.901 53.607", "Si -3.801 4.153 53.607", "Ni 0.067 0.105 44.125", "Si 1.959 4.237 44.135", "Si -1.872 1.436 44.155", "Ni 1.971 2.839 46.024", "Si 0.047 1.480 46.015", "Si 0.044 4.186 46.008", "Ni 0.046 0.104 47.897", "Si 1.969 4.195 47.929", "Si -1.876 1.453 47.922", "Ni 1.971 2.813 49.828", "Si 0.045 1.451 49.821", "Si 0.048 4.178 49.813", "Ni 0.048 0.083 51.719", "Si 1.972 4.179 51.719", "Si -1.877 1.431 51.719", "Ni 1.974 2.805 53.607", "Si 0.049 1.457 53.607", "Si 0.049 4.153 53.607", "Ni -3.803 5.565 44.225", "Si -5.710 4.214 44.165", "Si -5.712 6.909 44.123", "Ni -1.880 8.281 46.067", "Si -3.803 6.932 46.069", "Si -3.796 9.625 46.013", "Ni -3.803 5.547 47.940", "Si -5.727 4.198 47.950", "Si -5.725 6.901 47.922", "Ni -1.877 8.255 49.839", "Si -3.803 6.899 49.838", "Si -3.802 9.624 49.812", "Ni -3.802 5.527 51.719", "Si -5.727 4.179 51.719", "Si -5.727 6.875 51.719", "Ni -1.876 8.249 53.607", "Si -3.801 6.901 53.607", "Si -3.801 9.598 53.607"]}, "notes_on_the_results": {"warnings": ["At the interface r²SCAN puts W 0.36 eV lower as an interstitial, so the main values aren't those of its lowest site.", "In r²SCAN a site in the first atomic layer of NiSi₂ is only 0.10 eV over the interface's lowest and gives a shift of +0.11 eV, so the shift hangs on which is taken."]}, "run_times": ["r²SCAN relaxation in our DFT code, 14 runs (183 to 184 atoms): 166 to 353 s each on 16 vCPUs (AMD EPYC).", "search of the dopant's sites with the learned potential PET-MAD (183 atoms): 505 s on 16 vCPUs (AMD EPYC).", "r²SCAN single point in our DFT code, 20 runs (2 to 184 atoms): 3 to 624 s each on 16 vCPUs (AMD EPYC).", "HSE06 single point in our DFT code, 10 runs (183 to 184 atoms): 333 to 520 s each on 32 vCPUs (AMD EPYC).", "HSE06 single point in our DFT code (2 atoms): 7 s on 16 vCPUs (AMD EPYC).", "HSE06 single point in our DFT code (3 atoms): 26 s on 16 vCPUs (AMD EPYC).", "r²SCAN relaxation in our DFT code, 4 runs (366 atoms): 145 to 555 s each on 32 vCPUs (AMD EPYC).", "r²SCAN single point in our DFT code, 3 runs (366 atoms): 187 to 526 s each on 32 vCPUs (AMD EPYC).", "r²SCAN band edges of a bulk crystal in our DFT code, 2 runs (2 atoms): 5 s each on 16 vCPUs (AMD EPYC).", "HSE06 band edges of a bulk crystal in our DFT code (2 atoms): 7 s on 16 vCPUs (AMD EPYC)."]}